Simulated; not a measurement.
{"formula": "DyAgGe", "space_group": "P-62m", "property": "Bader charges", "method": {"name": "r²SCAN, with Bader's analysis of the density", "program": "our DFT code", "known_error": "In our tests on ten compounds of lanthanides with 4f in the core, our DFT code's charge on the lanthanide was 0.03 to 0.08 e higher than VASP's, and no other element's differed by more."}, "notes": ["Sites are numbered by element in the order of the structure's list, and are given only where an element's atoms differ by 0.05 e or more.", "A Bader charge is not an oxidation state: in a salt it's usually smaller, and in an alloy it also counts how the atoms share the space.", "Our own script averages the atoms' charges, and gives any maximum of the density on a bond between two like atoms of a non-metal or metalloid to those atoms.", "Electrons between the atoms, as in an electride, count as an atom's unless the density has a maximum there.", "The remaining notes are on the crystal's structure and ground state.", "Dy is calculated as trivalent, with its 4f electrons held in the core, so their moment and levels are left out. Its PAW file is pslibrary's, regenerated with an added f projector that was set by agreement with VASP."], "caution": "The crystal's structure or ground state is in some doubt; see the notes after the results.", "values": {"mean_charges_e": {"Dy": 1.57, "Ag": -0.44, "Ge": -1.13}, "charges_of_unlike_sites_e": {"Ge1": -0.8, "Ge2": -1.3}, "mean_basin_volumes_Å3": {"Dy": 17.2, "Ag": 20.8, "Ge": 23.4}}, "structure": {"cell": {"a": 7.124, "c": 4.192}, "sites": [["Dy", "3f", 0.415, 0, 0], ["Ag", "3g", 0.7486, 0, 0.5], ["Ge", "1a", 0, 0, 0], ["Ge", "2d", "1/3", "2/3", 0.5]], "relaxed_in": "r²SCAN", "starting_structure": "a measured one from the Crystallography Open Database"}, "ground_state": {"method": "r²SCAN", "program": "our DFT code", "energy_above_hull_meV_per_atom": 0, "magnetic_order_without_4f_moments": "none"}, "notes_on_the_results": {"notes": ["The remaining notes are on the crystal's structure and ground state.", "Learned potentials relaxed some other structures of this formula and put them higher, and DFT didn't calculate them, so one may still be lower."]}, "run_times": {"this_property": ["Our DFT code, r²SCAN single point with Bader charges (9 atoms, 588 k-points): 41 s on 4 vCPUs (AMD EPYC)."]}}